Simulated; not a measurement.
{"formula": "KYbSiS4", "space_group": "P2_1", "property": "the f ion's valence, multiplet and levels, and the gap that they leave", "method": {"name": "the Hubbard-I limit, starting from the crystal as relaxed in r²SCAN", "program": "Elk 10.2.4; Quantum ESPRESSO 7.5 for the free ion's tabulated level and orbital", "run_in": "PBEsol", "as_run": ["Hubbard-I limit, from all-electron PBEsol without spin in Elk, with Yb's 4f electrons held in its core. The model omits their mixing with the bands, and their crystal field. The count is changed on every Yb at once, so a dilute one's levels may differ."], "by_quantity": ["band gap: PBEsol with Hubbard-I f levels", "effective moment of the f ion: the free ion's multiplets, at 300 K", "position of the lowest empty 4f level, valence of the f ion: Hubbard-I limit"], "in_general": "All-electron PBEsol holds the f electrons in the core. Half an electron more or fewer gives the energy to gain or lose one. The free ion's multiplets are added, scaled to the lanthanides' measured spectra and ionisation energies (NIST). Mixing, crystal field and relaxation are left out. The loss energy is within 0.4 eV of EuO's and Ce₂O₃'s measured gaps, the gain energy 1 eV under Eu₂O₃'s (arXiv:1203.6771, cond-mat/0503667). Elk gives the crystal's levels, Quantum ESPRESSO the free ion's level and orbital, and TRIQS its multiplets. Our own scripts integrate the orbital's repulsion, add these up and choose the valence.", "caveats": ["PBEsol puts the filled bands too high.", "The f level, and any gap that it sets, moves by about 0.3 eV with the size of the sphere in which the f electrons are held."]}, "notes": ["Hubbard-I limit, from all-electron PBEsol without spin in Elk, with Yb's 4f electrons held in its core. The model omits their mixing with the bands, and their crystal field. The count is changed on every Yb at once, so a dilute one's levels may differ."], "values": {"f_ion's_valence_in_the_Hubbard-I_limit": 3, "energy_to_lift_an_f_electron_into_the_empty_bands_in_the_Hubbard-I_limit_in_eV": 7.6, "energy_to_bring_an_electron_from_the_filled_bands_into_the_f_shell_in_the_Hubbard-I_limit_in_eV": 1.7, "gap_in_the_Hubbard-I_limit_where_it_is_zero_or_a_4f_level_sets_it_in_eV": 1.7, "PBEsol_gap_of_the_bands_other_than_f_at_the_valence_in_the_Hubbard-I_limit_in_eV": 2.8, "free_f_ion's_effective_moment_at_300_K_in_μB": 4.5}, "structure": {"cell": {"a": 6.398, "b": 6.619, "c": 8.54, "beta": 107.35}, "sites": [["K", "2a", 0.2347, 0, 0.4359], ["Yb", "2a", 0.2658, 0.97, 0.947], ["Si", "2a", 0.2797, 0.5182, 0.1737], ["S", "2a", 0.0735, 0.5758, 0.9329], ["S", "2a", 0.0827, 0.5195, 0.3313], ["S", "2a", 0.4779, 0.2479, 0.7804], ["S", "2a", 0.4717, 0.2515, 0.1973]], "relaxed_in": "r²SCAN", "starting_structure": "a measured one from the Crystallography Open Database"}, "notes_on_the_results": {"notes": ["Yb is trivalent here, with thirteen 4f electrons. For each Yb, it would cost 7.6 eV to lift one into the empty bands and 1.7 eV to bring one in from the filled bands.", "With trivalent Yb, the other bands have a gap of 2.8 eV, which PBEsol usually makes 1 to 2 eV too small. PBEsol puts the filled bands too high. With Eu³⁺ filling the cells of 15 hosts, the cost of gaining an electron came out 0.2 to 2 eV under the peak of its charge-transfer absorption in them (Dorenbos, J. Mater. Chem. C 11, 8129, 2023), and least so beside Ti, V or S. The smallest gap is that from the filled bands to 4f, here 1.7 eV.", "Before rounding, the two costs add up to 9.3 eV. Of that, 2.8 eV is the bands' gap, and −1.4 eV comes from Hund's rules and spin–orbit coupling. The other 7.8 eV is mostly the screened repulsion U between evenly spread 4f electrons, and partly the Fermi level's shift as the other bands fill or empty.", "The free ion's ground multiplet is ²F7/2, with g = 1.14 and a saturated moment of 4.0 μB, and the next lies 1.3 eV higher. Its effective moment at 300 K is 4.5 μB.", "Leaving the ion in an excited multiplet gives further strong peaks, which cost up to 4.6 eV more in photoemission."]}, "run_times": {"this_calculation": ["Elk, PBEsol all-electron ground state with f electrons in the core, 3 runs (14 atoms): 2.8 to 4.7 min each on 16 vCPUs, summing to 11 min."]}}